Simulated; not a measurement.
{"formula": "VRhIr2", "space_group": "Ama2", "property": "optical response and colour of a metal", "method": {"name": "r²SCAN", "program": "dft", "known_error": "In our tests on 21 metals, its reflectance near 633 nm missed the measured one by 4 percentage points in the median, but by 19 to 28 in copper, TiN and AuAl₂, and in an earlier test by 38 in VN."}, "notes": ["The spectrum is that of independent particles, without local fields or spin–orbit coupling. The free electrons' damping isn't calculated, but taken as 0.1 eV. The transitions between bands are smeared by 0.1 eV, and their lifetimes, which would smooth peaks and dips, are left out.", "A reflectance is a flat surface's at normal incidence, and the colour is that of its mirror reflection in daylight. They and ε are means over polarisations. The film is free-standing and has that mean ε, and the sunlight is AM1.5G. The sphere is far smaller than the wavelength, and a value for a range is a mean over photon energy.", "The lowest plasmon is taken as the first energy at which ε₁ rises through zero with an ε₂ under 2, or under 5 if that zero is sharp."], "values": {"unscreened_plasma_energy_of_free_electrons_eV": 4.83, "least_unscreened_plasma_energy_over_polarisations_eV": 4.63, "polarisation_of_plasmon_and_onset": "along a", "lowest_plasmon_eV": null, "interband_onset_eV": null, "reflectance_percent": {"450 nm": 71, "550 nm": 68, "633 nm": 67, "650 nm": 66}, "permittivity_at_633_nm": {"ε1": 12, "ε2": 58}, "interband_ε2": {"0.5 eV": 55, "0.75 eV": 43, "1 eV": 37, "1.25 eV": 47, "1.5 eV": 52, "2 eV": 57, "3 eV": 34, "5 eV": 9.7}, "colour_CIELAB": {"L*": 86, "a*": 0, "b*": -2, "C*": 2}, "sunlight_absorbed_by_an_opaque_piece_percent": 34, "daylight_through_a_10_nm_film_percent": 6, "width_of_hyperbolic_range_eV": 0.0, "absorption_of_a_small_sphere_in_water_um2_per_um3": {"400 to 700 nm": 5.3, "700 to 1350 nm": 2.2}, "mean_interband_ε2_from_800_to_2500_nm": 45}, "structure": {"cell": {"a": 4.312, "b": 9.385, "c": 5.399}, "sites": [["V", "4b", 0.25, 0.1676, 0], ["Rh", "4b", 0.25, 0.4171, 0.2517], ["Ir", "4b", 0.25, 0.1676, 0.5018], ["Ir", "4b", 0.25, 0.416, 0.7495]], "relaxed_in": "r²SCAN", "starting_structure": "a calculated one from the Open Quantum Materials Database"}, "ground_state": {"method": "r²SCAN", "program": "dft", "energy_above_hull_meV_per_atom": 0, "magnetic_order": "none"}, "notes_on_the_results": {"notes": ["The free electrons' plasma energy is 4.83 eV (5.2 along a, 4.6 along b and 4.6 along c). The plasmon is given for light polarised along a, where the crystal conducts best. That polarisation's ε₁ first rises through zero at 0.75 eV, but with an ε₂ of 36 that is too damped to count as a plasmon. That polarisation has no plasmon up to 24 eV.", "Up to 8 eV, the mean ε₂ of the transitions between bands has a local peak of 57 at 1.9 eV. For light polarised along a, the ε₂ of the transitions between bands is already over 1 at 0.3 eV, the lowest energy that is looked at, so no onset is given.", "At 633 nm, depending on the polarisation, it reflects 71% along a, 64% along b and 64% along c, a contrast of 7 points.", "The absorption of a small sphere of it in water has no strong, clear peak between 0.5 and 5 eV, but rises to 40 μm² per μm³ by 5 eV. The sphere's plasmon needs ε₁ near −3.5 and a small ε₂.", "From 2.00 eV to 2.44 eV, ε₁ is negative for one polarisation and positive for another, and that is the widest of several such stretches. But to count as hyperbolic it has to be larger in size than ε₂ in both, and no such range is 0.05 eV wide. Within that stretch it comes nearest at 2.23 eV, where ε is −11 + 57i along a, 8.3 + 53i along b and 9.9 + 54i along c."]}, "run_times": {"this_property": ["r²SCAN single point with independent-particle optics (8 atoms, 576 k-points, 288-point k-mesh for the optics, 140 bands, k·p interpolation between the k-points): 2.3 min on 4 vCPUs (AMD EPYC)."]}}